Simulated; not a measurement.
{"formula": "Sr3Rh6As5", "space_group": "Pmmn", "property": "electric field gradients and quadrupole couplings", "method": {"name": "r²SCAN", "program": "dft", "known_error": "In our tests on 74 crystals, 83 quadrupole couplings of various elements lay typically 10% from the measured ones, and within 25% four times in five, though small ones can be far off."}, "notes": ["The gradients are for atoms at rest. Vzz is the tensor's principal value of largest size. A coupling is the size of eQVzz/h, for the isotope's tabulated quadrupole moment Q (Stone, IAEA, INDC(NDS)-0833, 2021). A site's number counts its element's sites in the structure's order."], "caution": "Some of these results are doubtful; see the notes after them.", "structure": {"origin_choice": 2, "cell": {"a": 4.038, "b": 12.677, "c": 10.407}, "sites": [["Sr", "2a", 0.25, 0.25, 0.2422], ["Sr", "4e", 0.25, 0.5989, 0.2461], ["Rh", "2b", 0.25, 0.75, 0.0018], ["Rh", "2b", 0.25, 0.75, 0.5218], ["Rh", "4e", 0.25, 0.0804, 0.4894], ["Rh", "4e", 0.25, 0.5474, 0.9065], ["As", "2a", 0.25, 0.25, 0.6057], ["As", "4e", 0.25, 0.1285, 0.9899], ["As", "4e", 0.25, 0.5729, 0.6502]], "relaxed_in": "r²SCAN", "starting_structure": "a calculated one from the Alexandria database"}, "values": {"sites": {"Sr1": {"Vzz_1e21_V_per_m2": -5.69, "asymmetry": 0.06, "isotope": "87Sr", "quadrupole_coupling_size_MHz": 41.9, "highest_NQR_line_MHz": 6.99}, "Sr2": {"Vzz_1e21_V_per_m2": -3.95, "asymmetry": 0.66, "isotope": "87Sr", "quadrupole_coupling_size_MHz": 29.1, "highest_NQR_line_MHz": 4.68}, "Rh1": {"Vzz_1e21_V_per_m2": 4.06, "asymmetry": 0.9}, "Rh2": {"Vzz_1e21_V_per_m2": -1.63, "asymmetry": 0.23}, "Rh3": {"Vzz_1e21_V_per_m2": -2.11, "asymmetry": 0.2}, "Rh4": {"Vzz_1e21_V_per_m2": -1.47, "asymmetry": 0.97}, "As1": {"Vzz_1e21_V_per_m2": -6.17, "asymmetry": 0.54, "Vzz_axis": "along c", "isotope": "75As", "quadrupole_coupling_size_MHz": 46.4, "highest_NQR_line_MHz": 24.3}, "As2": {"Vzz_1e21_V_per_m2": 8.88, "asymmetry": 0.11, "Vzz_axis": "at 74° to its shortest bond (to Rh)", "isotope": "75As", "quadrupole_coupling_size_MHz": 66.8, "highest_NQR_line_MHz": 33.5}, "As3": {"Vzz_1e21_V_per_m2": 1.78, "asymmetry": 0.46, "Vzz_axis": "at 82° to its shortest bond (to Rh)", "isotope": "75As", "quadrupole_coupling_size_MHz": 13.4, "highest_NQR_line_MHz": 6.92}}}, "ground_state": {"method": "r²SCAN", "program": "dft", "energy_above_hull_meV_per_atom": 21, "magnetic_order": "none"}, "notes_on_the_results": {"notes": ["By Löwdin's projections, As1's p orbital along the axis of Vzz holds 1.25 electrons, and the two across it 1.16 each on average; As2's p orbital along the axis of Vzz holds 1.12 electrons, and the two across it 1.20 each on average; As3's p orbital along the axis of Vzz holds 1.17 electrons, and the two across it 1.18 each on average. These counts move charge from anions to cations, so they compare only between sites with like neighbours, and to about 0.03 electron. In our tests an imbalance of under 0.2 electron followed the gradient poorly.", "At Sr1, Sr2, Rh1, Rh2, Rh3 and Rh4, a coarser mesh of k-points may change the gradient by up to a quarter, or by 0.04 × 10²¹ V/m² where it is small.", "Where the asymmetry is near 1, Vzz's sign and axis say little."]}, "run_times": {"this_property": ["r²SCAN single point with electric field gradients, 2 runs (28 atoms): 44 s (96 k-points) and 56 s (216 k-points) on 16 vCPUs (Intel Xeon).", "r²SCAN single point (28 atoms, 180 k-points): 57 s on 16 vCPUs (Intel Xeon).", "Together these used 42 vCPU-minutes."]}}